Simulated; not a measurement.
{"formula": "Sr2PdCuAl4", "space_group": "Amm2", "property": "electric field gradients and quadrupole couplings", "method": {"name": "r²SCAN", "program": "our DFT code", "known_error": "In our tests on 74 crystals, 83 quadrupole couplings of various elements lay typically 10% from the measured ones, and within 25% four times in five, though small ones can be far off."}, "notes": ["The gradients are for atoms at rest. Vzz is the tensor's principal value of largest size. A coupling is the size of eQVzz/h, for the isotope's tabulated quadrupole moment Q (Stone, IAEA, INDC(NDS)-0833, 2021). A site's number counts its element's sites in the structure's order.", "The gradient at Pd is what is left of large parts that cancel. In our repeats of gradients over 0.3 × 10²¹ V/m² that passed our other checks, our DFT code's and VASP's sizes differed by over a quarter at 3 of 36 sites of Pd and 12 of 55 of Pt."], "caution": "Some of these results are doubtful; see the notes after them.", "structure": {"cell": {"a": 7.319, "b": 4.186, "c": 11.525}, "sites": [["Sr", "2a", 0, 0, 0], ["Sr", "2b", 0.5, 0, 0.0908], ["Pd", "2a", 0, 0, 0.2706], ["Cu", "2b", 0.5, 0, 0.8182], ["Al", "4c", 0.1915, 0, 0.7272], ["Al", "4c", 0.3162, 0, 0.3654]], "relaxed_in": "r²SCAN", "starting_structure": "a calculated one from the Open Quantum Materials Database"}, "values": {"sites": {"Sr1": {"Vzz_1e21_V_per_m2": -6.84, "asymmetry": 0.91, "isotope": "87Sr", "quadrupole_coupling_size_MHz": 50.4, "highest_NQR_line_MHz": 7.81}, "Sr2": {"Vzz_1e21_V_per_m2": 6.18, "asymmetry": 0.75, "isotope": "87Sr", "quadrupole_coupling_size_MHz": 45.6, "highest_NQR_line_MHz": 7.24}, "Pd": {"Vzz_1e21_V_per_m2": 6.77, "asymmetry": 0.25, "isotope": "105Pd", "quadrupole_coupling_size_MHz": 108, "highest_NQR_line_MHz": 32.0}, "Cu": {"Vzz_1e21_V_per_m2": -1.92, "asymmetry": 0.96, "Vzz_axis": "along b", "isotope": "63Cu", "quadrupole_coupling_size_MHz": 10.2, "highest_NQR_line_MHz": 5.82}, "Al1": {"Vzz_1e21_V_per_m2": 2.49, "asymmetry": 0.0, "isotope": "27Al", "quadrupole_coupling_size_MHz": 8.83, "highest_NQR_line_MHz": 2.65}, "Al2": {"Vzz_1e21_V_per_m2": 2.16, "asymmetry": 0.28, "isotope": "27Al", "quadrupole_coupling_size_MHz": 7.65, "highest_NQR_line_MHz": 2.26}}}, "ground_state": {"method": "r²SCAN", "program": "our DFT code", "energy_above_hull_meV_per_atom": 1, "magnetic_order": "none"}, "notes_on_the_results": {"notes": ["By Löwdin's projections, Cu's d orbitals hold 9.69 electrons, and dxy + dx²−y² − (dxz + dyz)/2 − dz² is +0.02, with z along the axis of Vzz. These counts move charge from anions to cations, so they compare only between sites with like neighbours, and to about 0.03 electron. A positive imbalance makes Vzz more positive, but uneven p orbitals, which aren't counted, often outweigh it.", "At Sr1, Sr2, Pd, Al1 and Al2, a coarser mesh of k-points may change the gradient by up to a quarter, or by 0.04 × 10²¹ V/m² where it is small.", "Where the asymmetry is near 1, Vzz's sign and axis say little."]}, "run_times": {"this_property": ["Our DFT code, r²SCAN single point with electric field gradients, 2 runs (8 atoms): 16 s (1,120 k-points) and 33 s (2,240 k-points) on 16 vCPUs (AMD EPYC).", "Our DFT code, r²SCAN single point (8 atoms, 540 k-points): 36 s on 4 vCPUs (AMD EPYC).", "Together these used 15 vCPU-minutes."]}}